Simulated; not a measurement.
{"formula": "BaAg2Te2", "space_group": "Pnma", "property": "shifts of the vibrations at Γ with pressure", "method": {"name": "harmonic modes at Γ, from force constants by displacements in r²SCAN+rVV10, in cells with 2% less and more volume, with the shape and atoms relaxed", "program": "Our DFT code, with our own scripts for the modes and their slopes", "known_error": "In our tests on 14 insulators without moments, half of 62 measured slopes, all under 10 cm⁻¹ per GPa, were met within 0.4, and nine in ten within 1.1."}, "notes": ["A Grüneisen parameter is −d ln ν/d ln V, and a slope is that times the frequency over the bulk modulus, both at zero pressure and 0 K.", "Under 50 cm⁻¹ neither a Grüneisen parameter nor a slope counts as a value, since a small error in the forces can change them much.", "In our tests, two codes' Grüneisen parameters differed by up to 0.15 for lines above 170 cm⁻¹, and mostly by up to 0.4 for those from 90 to 150, and none under 90 was compared. For a line near 90 cm⁻¹ that pressure softens fast, they were −5.9 and −4.4.", "Polar modes are taken at their transverse frequencies.", "Wavevectors q are in the reciprocal axes of the conventional cell.", "The values leave out spin–orbit coupling.", "The remaining notes are on the crystal's structure and ground state.", "r²SCAN+rVV10 puts Cu's and Ag's filled d levels too high, so such a compound's gap is typically 0.6 to 1.1 eV too narrow, and can close.", "With spin–orbit coupling a gap in r²SCAN+rVV10 is usually too narrow, so it needn't be nearer the real one than the gap without."], "caution": "Some of these results are doubtful; see the notes after them.", "values": {"highest_mode_slope_cm-1_per_GPa": 6.0, "highest_mode_gruneisen_parameter": 1.9, "least_gruneisen_parameter_of_modes_from_50_cm-1": 1.6, "modes": [{"frequency_cm-1": 5, "symmetry": "B3g", "allowed_in": "Raman", "gruneisen_parameter": null, "slope_cm-1_per_GPa": null, "kinetic_energy_and_motion": "Ag 44%, Te 39%, Ba 17%"}, {"frequency_cm-1": 5, "symmetry": "B1g", "allowed_in": "Raman", "gruneisen_parameter": null, "slope_cm-1_per_GPa": null, "kinetic_energy_and_motion": "Ag 45%, Te 41%"}, {"frequency_cm-1": 27, "symmetry": "Ag", "allowed_in": "Raman", "gruneisen_parameter": null, "slope_cm-1_per_GPa": null, "kinetic_energy_and_motion": "Ag 50%, Te 34%, Ba 16%"}, {"frequency_cm-1": 30, "symmetry": "Au", "allowed_in": "neither Raman nor infrared", "gruneisen_parameter": null, "slope_cm-1_per_GPa": null, "kinetic_energy_and_motion": "Ag 46%, Te 38%, Ba 16%"}, {"frequency_cm-1": 32, "symmetry": "Au", "allowed_in": "neither Raman nor infrared", "gruneisen_parameter": null, "slope_cm-1_per_GPa": null, "kinetic_energy_and_motion": "Ag 63%, Te 35%"}, {"frequency_cm-1": 33, "symmetry": "B2u", "allowed_in": "infrared", "gruneisen_parameter": null, "slope_cm-1_per_GPa": null, "kinetic_energy_and_motion": "Ag 65%, Te 33%"}, {"frequency_cm-1": 35, "symmetry": "B1u", "allowed_in": "infrared", "gruneisen_parameter": null, "slope_cm-1_per_GPa": null, "kinetic_energy_and_motion": "Ag 68%, Te 31%"}, {"frequency_cm-1": 38, "symmetry": "B3u", "allowed_in": "infrared", "gruneisen_parameter": null, "slope_cm-1_per_GPa": null, "kinetic_energy_and_motion": "Ag 74%, Te 25%"}, {"frequency_cm-1": 39, "symmetry": "Ag", "allowed_in": "Raman", "gruneisen_parameter": null, "slope_cm-1_per_GPa": null, "kinetic_energy_and_motion": "Ba 42%, Te 39%, Ag 19%"}, {"frequency_cm-1": 42, "symmetry": "B2g", "allowed_in": "Raman", "gruneisen_parameter": null, "slope_cm-1_per_GPa": null, "kinetic_energy_and_motion": "Ag 79%, Te 16%"}, {"frequency_cm-1": 45, "symmetry": "B3u", "allowed_in": "infrared", "gruneisen_parameter": null, "slope_cm-1_per_GPa": null, "kinetic_energy_and_motion": "Ag 43%, Te 30%, Ba 27%"}, {"frequency_cm-1": 46, "symmetry": "Ag", "allowed_in": "Raman", "gruneisen_parameter": null, "slope_cm-1_per_GPa": null, "kinetic_energy_and_motion": "Ba 47%, Ag 30%, Te 23%"}, {"frequency_cm-1": 53, "symmetry": "B1u", "allowed_in": "infrared", "gruneisen_parameter": 1.9, "slope_cm-1_per_GPa": 2.2, "kinetic_energy_and_motion": "Ba 56%, Ag 29%"}, {"frequency_cm-1": 54, "symmetry": "B2g", "allowed_in": "Raman", "gruneisen_parameter": 1.8, "slope_cm-1_per_GPa": 2.1, "kinetic_energy_and_motion": "Te 51%, Ag 38%"}, {"frequency_cm-1": 56, "symmetry": "B1g", "allowed_in": "Raman", "gruneisen_parameter": 2.3, "slope_cm-1_per_GPa": 2.8, "kinetic_energy_and_motion": "Ba 43%, Te 40%, Ag 17%"}, {"frequency_cm-1": 60, "symmetry": "B1u", "allowed_in": "infrared", "gruneisen_parameter": 1.8, "slope_cm-1_per_GPa": 2.4, "kinetic_energy_and_motion": "Ag 54%, Te 23%, Ba 23%"}, {"frequency_cm-1": 66, "symmetry": "Au", "allowed_in": "neither Raman nor infrared", "gruneisen_parameter": 2.5, "slope_cm-1_per_GPa": 3.6, "kinetic_energy_and_motion": "Ba 80%, Ag 17%"}, {"frequency_cm-1": 67, "symmetry": "B3g", "allowed_in": "Raman", "gruneisen_parameter": 2.6, "slope_cm-1_per_GPa": 3.8, "kinetic_energy_and_motion": "Ba 81%, Ag 16%"}, {"frequency_cm-1": 68, "symmetry": "B2g", "allowed_in": "Raman", "gruneisen_parameter": 1.7, "slope_cm-1_per_GPa": 2.5, "kinetic_energy_and_motion": "Ag 76%, Te 19%"}, {"frequency_cm-1": 68, "symmetry": "B2u", "allowed_in": "infrared", "gruneisen_parameter": 2.6, "slope_cm-1_per_GPa": 3.8, "kinetic_energy_and_motion": "Ba 69%, Ag 27%"}, {"frequency_cm-1": 69, "symmetry": "B3g", "allowed_in": "Raman", "gruneisen_parameter": 2.5, "slope_cm-1_per_GPa": 3.8, "kinetic_energy_and_motion": "Te 74%, Ag 26%"}, {"frequency_cm-1": 72, "symmetry": "B3u", "allowed_in": "infrared", "gruneisen_parameter": 2.6, "slope_cm-1_per_GPa": 4.1, "kinetic_energy_and_motion": "Ba 43%, Ag 42%"}, {"frequency_cm-1": 73, "symmetry": "Ag", "allowed_in": "Raman", "gruneisen_parameter": 2.6, "slope_cm-1_per_GPa": 4.1, "kinetic_energy_and_motion": "Ag 69%, Ba 24%"}, {"frequency_cm-1": 75, "symmetry": "B1g", "allowed_in": "Raman", "gruneisen_parameter": 2.8, "slope_cm-1_per_GPa": 4.6, "kinetic_energy_and_motion": "Ba 40%, Te 38%, Ag 22%"}, {"frequency_cm-1": 76, "symmetry": "B1u", "allowed_in": "infrared", "gruneisen_parameter": 1.9, "slope_cm-1_per_GPa": 3.2, "kinetic_energy_and_motion": "Te 67%, Ag 21%"}, {"frequency_cm-1": 78, "symmetry": "B3u", "allowed_in": "infrared", "gruneisen_parameter": 2.4, "slope_cm-1_per_GPa": 4.0, "kinetic_energy_and_motion": "Ag 51%, Ba 28%, Te 20%"}, {"frequency_cm-1": 79, "symmetry": "Ag", "allowed_in": "Raman", "gruneisen_parameter": 1.9, "slope_cm-1_per_GPa": 3.2, "kinetic_energy_and_motion": "Te 46%, Ag 42%"}, {"frequency_cm-1": 80, "symmetry": "B2g", "allowed_in": "Raman", "gruneisen_parameter": 1.8, "slope_cm-1_per_GPa": 3.1, "kinetic_energy_and_motion": "Ba 43%, Te 35%, Ag 21%"}, {"frequency_cm-1": 83, "symmetry": "B1u", "allowed_in": "infrared", "gruneisen_parameter": 2.1, "slope_cm-1_per_GPa": 3.8, "kinetic_energy_and_motion": "Ag 55%, Ba 33%"}, {"frequency_cm-1": 83, "symmetry": "Ag", "allowed_in": "Raman", "gruneisen_parameter": 2.0, "slope_cm-1_per_GPa": 3.6, "kinetic_energy_and_motion": "Ag 73%, Ba 16%"}, {"frequency_cm-1": 85, "symmetry": "B2g", "allowed_in": "Raman", "gruneisen_parameter": 2.1, "slope_cm-1_per_GPa": 3.8, "kinetic_energy_and_motion": "Ag 45%, Ba 36%, Te 19%"}, {"frequency_cm-1": 92, "symmetry": "B3u", "allowed_in": "infrared", "gruneisen_parameter": 2.2, "slope_cm-1_per_GPa": 4.3, "kinetic_energy_and_motion": "Ag 52%, Te 38%"}, {"frequency_cm-1": 94, "symmetry": "B1u", "allowed_in": "infrared", "gruneisen_parameter": 2.4, "slope_cm-1_per_GPa": 4.8, "kinetic_energy_and_motion": "Ag 73%, Te 20%; stretches Ag–Te"}, {"frequency_cm-1": 95, "symmetry": "B2g", "allowed_in": "Raman", "gruneisen_parameter": 1.7, "slope_cm-1_per_GPa": 3.5, "kinetic_energy_and_motion": "Ba 87%"}, {"frequency_cm-1": 98, "symmetry": "B2u", "allowed_in": "infrared", "gruneisen_parameter": 2.9, "slope_cm-1_per_GPa": 6.2, "kinetic_energy_and_motion": "Te 62%, Ag 34%; stretches Ag–Te"}, {"frequency_cm-1": 98, "symmetry": "Au", "allowed_in": "neither Raman nor infrared", "gruneisen_parameter": 2.9, "slope_cm-1_per_GPa": 6.1, "kinetic_energy_and_motion": "Te 65%, Ag 35%; stretches Ag–Te"}, {"frequency_cm-1": 99, "symmetry": "B2g", "allowed_in": "Raman", "gruneisen_parameter": 2.2, "slope_cm-1_per_GPa": 4.8, "kinetic_energy_and_motion": "Ag 79%, Te 21%; stretches Ag–Te"}, {"frequency_cm-1": 99, "symmetry": "B3u", "allowed_in": "infrared", "gruneisen_parameter": 1.7, "slope_cm-1_per_GPa": 3.8, "kinetic_energy_and_motion": "Te 58%, Ba 30%"}, {"frequency_cm-1": 102, "symmetry": "B3u", "allowed_in": "infrared", "gruneisen_parameter": 1.9, "slope_cm-1_per_GPa": 4.2, "kinetic_energy_and_motion": "Ba 37%, Ag 36%, Te 27%"}, {"frequency_cm-1": 105, "symmetry": "Ag", "allowed_in": "Raman", "gruneisen_parameter": 2.3, "slope_cm-1_per_GPa": 5.3, "kinetic_energy_and_motion": "Ag 74%, Te 19%"}, {"frequency_cm-1": 109, "symmetry": "B2g", "allowed_in": "Raman", "gruneisen_parameter": 1.6, "slope_cm-1_per_GPa": 3.9, "kinetic_energy_and_motion": "Te 81%, Ag 17%"}, {"frequency_cm-1": 112, "symmetry": "B1u", "allowed_in": "infrared", "gruneisen_parameter": 2.1, "slope_cm-1_per_GPa": 5.1, "kinetic_energy_and_motion": "Te 51%, Ba 41%"}, {"frequency_cm-1": 120, "symmetry": "Ag", "allowed_in": "Raman", "gruneisen_parameter": 2.0, "slope_cm-1_per_GPa": 5.1, "kinetic_energy_and_motion": "Te 57%, Ba 35%"}, {"frequency_cm-1": 128, "symmetry": "Au", "allowed_in": "neither Raman nor infrared", "gruneisen_parameter": 2.3, "slope_cm-1_per_GPa": 6.3, "kinetic_energy_and_motion": "Te 59%, Ag 39%; stretches Ag–Te"}, {"frequency_cm-1": 128, "symmetry": "B2u", "allowed_in": "infrared", "gruneisen_parameter": 2.2, "slope_cm-1_per_GPa": 6.2, "kinetic_energy_and_motion": "Te 60%, Ag 38%; stretches Ag–Te"}, {"frequency_cm-1": 129, "symmetry": "B3u", "allowed_in": "infrared", "gruneisen_parameter": 2.1, "slope_cm-1_per_GPa": 6.0, "kinetic_energy_and_motion": "Te 78%, Ag 21%; stretches Ag–Te"}, {"frequency_cm-1": 132, "symmetry": "B1u", "allowed_in": "infrared", "gruneisen_parameter": 1.9, "slope_cm-1_per_GPa": 5.5, "kinetic_energy_and_motion": "Te 68%, Ag 28%; stretches Ag–Te"}, {"frequency_cm-1": 132, "symmetry": "B1g", "allowed_in": "Raman", "gruneisen_parameter": 2.6, "slope_cm-1_per_GPa": 7.4, "kinetic_energy_and_motion": "Ag 70%, Te 30%; stretches Ag–Te"}, {"frequency_cm-1": 133, "symmetry": "Ag", "allowed_in": "Raman", "gruneisen_parameter": 2.2, "slope_cm-1_per_GPa": 6.4, "kinetic_energy_and_motion": "Te 78%, Ag 21%; stretches Ag–Te"}, {"frequency_cm-1": 134, "symmetry": "B3g", "allowed_in": "Raman", "gruneisen_parameter": 2.7, "slope_cm-1_per_GPa": 7.9, "kinetic_energy_and_motion": "Ag 73%, Te 27%; stretches Ag–Te"}, {"frequency_cm-1": 136, "symmetry": "B3u", "allowed_in": "infrared", "gruneisen_parameter": 2.1, "slope_cm-1_per_GPa": 6.3, "kinetic_energy_and_motion": "Te 66%, Ag 33%; stretches Ag–Te"}, {"frequency_cm-1": 137, "symmetry": "B3g", "allowed_in": "Raman", "gruneisen_parameter": 2.1, "slope_cm-1_per_GPa": 6.3, "kinetic_energy_and_motion": "Te 57%, Ag 41%; stretches Ag–Te"}, {"frequency_cm-1": 138, "symmetry": "B1g", "allowed_in": "Raman", "gruneisen_parameter": 2.3, "slope_cm-1_per_GPa": 6.9, "kinetic_energy_and_motion": "Te 51%, Ag 46%; stretches Ag–Te"}, {"frequency_cm-1": 139, "symmetry": "B1u", "allowed_in": "infrared", "gruneisen_parameter": 2.2, "slope_cm-1_per_GPa": 6.7, "kinetic_energy_and_motion": "Te 71%, Ag 28%; stretches Ag–Te"}, {"frequency_cm-1": 139, "symmetry": "B2g", "allowed_in": "Raman", "gruneisen_parameter": 1.8, "slope_cm-1_per_GPa": 5.5, "kinetic_energy_and_motion": "Te 74%, Ag 20%; stretches Ag–Te"}, {"frequency_cm-1": 145, "symmetry": "Ag", "allowed_in": "Raman", "gruneisen_parameter": 1.9, "slope_cm-1_per_GPa": 6.0, "kinetic_energy_and_motion": "Te 86%; stretches Ag–Te"}, {"frequency_cm-1": 149, "symmetry": "B2g", "allowed_in": "Raman", "gruneisen_parameter": 1.9, "slope_cm-1_per_GPa": 6.0, "kinetic_energy_and_motion": "Te 74%, Ag 23%; stretches Ag–Te"}], "bulk_modulus_GPa": 46, "percent_change_of_axes_for_1_percent_of_volume": {"a": 0.42, "b": 0.28, "c": 0.3}}, "structure": {"cell": {"a": 10.908, "b": 4.602, "c": 11.824}, "sites": [["Ag", "4c", 0.0566, 0.25, 0.0816], ["Ag", "4c", 0.0574, 0.25, 0.5475], ["Ba", "4c", 0.2543, 0.25, 0.8066], ["Te", "4c", 0.3149, 0.25, 0.5196], ["Te", "4c", 0.4794, 0.25, 0.1886]], "relaxed_in": "r²SCAN+rVV10", "starting_structure": "a calculated one from the Materials Project"}, "ground_state": {"method": "r²SCAN+rVV10", "program": "our DFT code", "energy_above_hull_meV_per_atom": 0, "magnetic_order": "none"}, "notes_on_the_results": {"notes": ["The lowest frequency is too near zero to tell whether the crystal would distort, since for such a vibration a real one under 20 cm⁻¹ can't be told from an imaginary one.", "Its harmonic spectrum, by frozen waves, has a mode of 7i cm⁻¹ at q = (1/3, 0, 0), so the crystal may distort at 0 K, and all of this is for the undistorted structure.", "The remaining notes are on the crystal's structure and ground state.", "An estimate puts this formula's other structure higher. It rests on a stored DFT result in VASP's r²SCAN+rVV10, shifted by a fit to the scale of our DFT code's r²SCAN+rVV10. Only the shift depends on a structure that a learned potential relaxed.", "The ground state's band edges weren't searched for again with spin–orbit coupling, so its gap with that may be too wide."]}, "run_times": {"this_property": ["Our DFT code, r²SCAN+rVV10 relaxation in a fixed cell, 8 runs (20 atoms, 72 k-points): from 28 s (2 steps) to 55 s (5 steps) on 16 vCPUs, summing to 5.4 min.", "Our DFT code, r²SCAN+rVV10 finite-difference Γ-point phonons with their ground state, 4 runs (20 atoms): from 5.3 min (40 k-points) to 19 min (144 k-points) on 16 vCPUs, summing to 48 min.", "Together these used 14 vCPU-hours."]}}